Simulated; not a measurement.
{"formula": "RbAgPuTe2S", "space_group": "P2_1/m", "property": "band gap", "method": {"name": "HSE06, without phonons or spin–orbit coupling", "program": "dft", "known_error": "In our tests HSE06 left no gap in two magnets that are measured to have one of about 1 eV or more."}, "notes": ["The calculation keeps the crystal's symmetry, so it could miss a gap that needs orbitals or charges to order, or atoms to pair.", "The remaining notes are on the crystal's structure and ground state.", "A partly filled 5f shell has several states in r²SCAN, and a calculation can end in one that is up to 0.1 eV per atom above the lowest, with another gap and another ranking of the magnetic orders. In our tests, r²SCAN's volumes for metals with moments on plutonium ran from 6% too small to 10% too large.", "The ground state's moments on plutonium are the spins alone, without the orbital moments that spin–orbit coupling brings. The real moments on plutonium, and their order, may be quite different, and in many such metals they vanish.", "DFT can miss strong correlation in the 5f bands of plutonium, so the real states at the Fermi level may be quite different.", "r²SCAN+rVV10 can give a metal moments that are too large, or that the real one lacks, and can choose the wrong order."], "caution": "Some of these results are doubtful; see the notes after them.", "structure": {"cell": {"a": 8.958, "b": 4.239, "c": 10.544, "beta": 110.3}, "sites": [["Rb", "2e", 0.2364, 0.25, 0.2398], ["Ag", "2e", 0.4225, 0.25, 0.9038], ["Pu", "2e", 0.8299, 0.25, 0.3568], ["Te", "2e", 0.4121, 0.25, 0.6335], ["Te", "2e", 0.7605, 0.25, 0.0487], ["S", "2e", 0.971, 0.25, 0.6304]], "relaxed_in": "r²SCAN+rVV10", "starting_structure": "a calculated one from the Open Quantum Materials Database"}, "values": {"band_gap_eV": 0.0}, "ground_state": {"method": "r²SCAN+rVV10", "program": "dft", "energy_above_hull_meV_per_atom": 38, "band_gap_eV": 0.0, "band_gap_with_spin_orbit_eV": 0.0, "magnetic_order": "antiferromagnetic", "kind_of_order_is_decided_in_this_method": false}, "notes_on_the_results": {"notes": ["HSE06's state is the lower of two that were found with the d or f orbitals filled differently, by 5 meV per atom.", "The remaining notes are on the crystal's structure and ground state.", "The magnetic order is undecided, since the lowest states are too close to rank with confidence."]}, "run_times": {"this_property": ["HSE06 single point with band energies, 2 runs (24 atoms, 18 k-points, bands at 7 k-points, spin-polarised): 2.3 to 2.4 h each on 32 vCPUs (Intel Xeon).", "PBEsol+U single point (24 atoms, 6 k-points, spin-polarised): 6.3 min on 16 vCPUs (Intel Xeon).", "PBEsol+U single point, 2 runs (24 atoms, 6 k-points, spin-polarised): 47 s to 2.4 min each on 4 vCPUs (Intel Xeon).", "PBEsol+U search for the lowest filling of the orbitals (24 atoms, 6 k-points, spin-polarised, light settings): 15 min on 4 vCPUs (Intel Xeon).", "HSE06 single point with band energies, with its SCF unconverged, 4 runs (24 atoms, 18 k-points, bands at 7 k-points, spin-polarised): 6.7 to 10 min each on 32 vCPUs (Intel Xeon), summing to 33 min.", "Together these used 172 vCPU-hours."]}}